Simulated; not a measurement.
{"title": "N in place of As, by its depth in GaAs(001)-c(4×4)β", "sort": "surface segregation", "process": "epitaxy on GaAs from the vapour, or its doping, pretreatment or contamination", "equation": "N (deep) + As (shallow) → N (shallow) + As (deep)", "surface": "GaAs(001)-c(4×4)β: blocks of three As dimers on a whole layer of As. It is clean.", "series": [{"series": "surface segregation, as the dopant changes (its sublattice: anion sites; crystal: GaAs; face: (001)-c(4×4)β; cover: none)", "what_changes": "the dopant", "here": "N"}, {"series": "surface segregation, as the face changes (dopant: N; its sublattice: anion sites; crystal: GaAs; cover: none)", "what_changes": "the face", "here": "(001)-c(4×4)β"}], "method": {"slab": "The slab has 14 atomic layers, and was built at the bulk's r²SCAN+rVV10 lattice constants. Its lowest two layers are held, as is the underside's ending of H on three dangling bonds in four. The top's reconstruction and cover were chosen, and weren't tested against others. The dopant was relaxed from the lattice's sites. No other form, such as an interstitial, was searched for. For this record DFT relaxed all but the 28 held atoms of the slab's 122 (Ga₄₈As₆₁NH₁₂), in a periodic cell of 11.30 by 11.30 Å at 90° (1.28 nm²) that is 32.5 Å high.", "dft": "Plane-wave PAW DFT in our DFT code, with a cutoff of 510 eV (around which the plane waves fade out), a 2×2 mesh of k-points shifted from Γ by 0.5 and 0.5 of a step, Gaussian smearing of 0.02 eV and a dipole correction. Structures were converged on r²SCAN+rVV10's own forces, to 0.03 eV/Å unless a doubt says otherwise, by our optimiser, in which a learned potential only chooses the next point. Each energy is then a single point with a search for lower electronic states, magnetic ones included. The values in HSE06-D3(BJ), rev-vdW-DF2, RPBE and ωB97M-V are such single points on r²SCAN+rVV10's structures, and not those methods' own minima or saddles. RPBE has no dispersion term, so can put a state that dispersion binds, as it does a large adsorbed molecule, far too high.", "search": "Each slab was relaxed by DFT from the built lattice, with no search for rebuilt forms, so a lower form may exist."}, "known_errors": ["This sort of step missed our check against measurements. Against 6 measured segregation enthalpies on Si(001) and Ge(001), r²SCAN+rVV10 was off by 0.29 eV on average (53% of their mean size), and too low in 4. On the same structures the error was 0.30 eV (53%) in HSE06-D3(BJ), 0.26 eV (47%) in rev-vdW-DF2, 0.28 eV (51%) in RPBE. Of 9 differences over 0.3 eV between those cases, r²SCAN+rVV10 had the right sign in 8, and was off by 0.39 eV (72%) on average. The references are all one laboratory's, from growth that may not have reached equilibrium, and no compound was checked.", "On our structures, mostly of non-metals, VASP's single points repeated 133 of r²SCAN+rVV10's barriers to 0.008 eV on average (1% of their mean size), and 159 reaction energies to 0.012 eV (1%). A finer k-mesh moved such values by under 0.01 eV on average (under 1%), and by 0.17 eV at most.", "Segregation energies can depend more on the k-mesh than that average, where the dopant gives a carrier. A dopant can also give its carrier to the surface's own states, and its energy then needn't have levelled off by the deep reference's layer.", "Energies are electronic ones, extrapolated to no smearing, with no zero-point, thermal or entropy terms and no spin–orbit coupling. They hold for this slab and coverage, and the slab's size wasn't varied for this case."], "values": [{"quantity": "segregation energy to the top atomic layer", "definition": "The neutral slab's energy with the N atom there, less that with it in the eighth atomic layer, so it's negative where the shallower site is favoured. There is one N atom to 128 Å² of the face, so neither state is the dilute bulk's. Where a layer has several such sites, the lowest counts.", "eV": {"r²SCAN+rVV10": 0.98, "HSE06-D3(BJ)": 0.89, "rev-vdW-DF2": 0.97, "RPBE": 0.94, "ωB97M-V": 0.99}, "agreement": "The slab's 4 methods with dispersion agree on the sign, and span 0.10 eV, or 10% of r²SCAN+rVV10's value. RPBE, without dispersion, has the same sign as r²SCAN+rVV10."}, {"quantity": "segregation energy to the second atomic layer (a fourfold site next to two anions)", "definition": "As for the value before, at this site.", "eV": {"r²SCAN+rVV10": 0.43, "HSE06-D3(BJ)": 0.41, "rev-vdW-DF2": 0.4, "RPBE": 0.38}, "agreement": "The slab's 3 methods with dispersion agree on the sign, and span 0.03 eV, or 7% of r²SCAN+rVV10's value. RPBE, without dispersion, has the same sign as r²SCAN+rVV10."}, {"quantity": "segregation energy to the second atomic layer (a threefold site next to one anion)", "definition": "As for the value before, at this site.", "eV": {"r²SCAN+rVV10": -0.18, "HSE06-D3(BJ)": -0.22, "rev-vdW-DF2": -0.06, "RPBE": -0.17, "ωB97M-V": -0.13}, "agreement": "The slab's 4 methods with dispersion agree on the sign, and span 0.16 eV, or 89% of r²SCAN+rVV10's value. RPBE, without dispersion, has the same sign as r²SCAN+rVV10."}, {"quantity": "segregation energy to the fourth atomic layer", "definition": "As for the value before, at this site.", "eV": {"r²SCAN+rVV10": -0.67, "HSE06-D3(BJ)": -0.72, "rev-vdW-DF2": -0.59, "RPBE": -0.59, "ωB97M-V": -0.74}, "agreement": "The slab's 4 methods with dispersion agree on the sign, and span 0.15 eV, or 22% of r²SCAN+rVV10's value. RPBE, without dispersion, has the same sign as r²SCAN+rVV10."}, {"quantity": "segregation energy to the sixth atomic layer", "definition": "As for the value before, at this site.", "eV": {"r²SCAN+rVV10": 0.02, "HSE06-D3(BJ)": 0.03, "rev-vdW-DF2": 0.01, "RPBE": 0.0, "ωB97M-V": 0.03}, "agreement": "The slab's 4 methods with dispersion agree on the sign, and span 0.02 eV."}], "states": {"about": "All of these are r²SCAN+rVV10's, unless a key names another method. An atom's number is its place in the cell, and a bonded neighbour is any atom within about 1.3 times the sum of the covalent radii, which at a saddle can be a mere contact. Bader's charges are left out where their basins were doubtful, and on a slab with covalent bonds between like atoms, where their signs can mislead. Löwdin's are on another scale, and are too positive by the electrons that their orbitals miss, as their mean shows. A slab's gap and edges are those of the whole thin slab at its k-points, surface states and underside included, so they aren't the material's own. Those points omit Γ, so they can overstate even the slab's gap, and serve only to compare states. The dipole is the whole cell's, and is positive where its positive end is on top.", "each": [{"state": "N in the top atomic layer", "formula": "Ga₄₈As₆₁NH₁₂", "forms_relaxed_by_dft": 2, "bonded_neighbours_Å": {"N2": "As10 1.89, As3 1.94, As8 1.97"}, "loewdin_charges_e": {"N2": -0.7, "mean of all atoms": 0.03}, "gap_eV": {"r²SCAN+rVV10": 1.26, "HSE06-D3(BJ)": 1.68}, "band_edges_from_the_vacuum_eV": {"r²SCAN+rVV10": {"highest_filled": -5.31, "lowest_empty": -4.06}, "HSE06-D3(BJ)": {"highest_filled": -5.52, "lowest_empty": -3.84}}, "dipole_e_Å": -0.42, "positions_Å": "N2 8.82 3.60 24.47; As3 10.16 4.86 25.09; As8 9.60 1.81 24.28; As10 7.25 4.25 23.64"}, {"state": "N in the second atomic layer (a fourfold site next to two anions)", "formula": "Ga₄₈As₆₁NH₁₂", "forms_relaxed_by_dft": 1, "bonded_neighbours_Å": {"N10": "Ga20 1.98, Ga18 2.23, As4 2.01, As2 2.07"}, "loewdin_charges_e": {"N10": -0.65, "mean of all atoms": 0.02}, "gap_eV": {"r²SCAN+rVV10": 1.09, "HSE06-D3(BJ)": 1.53}, "band_edges_from_the_vacuum_eV": {"r²SCAN+rVV10": {"highest_filled": -5.31, "lowest_empty": -4.22}, "HSE06-D3(BJ)": {"highest_filled": -5.51, "lowest_empty": -3.98}}, "dipole_e_Å": -0.42, "positions_Å": "As2 8.38 3.51 24.86; As4 6.24 5.69 24.79; N10 7.12 4.42 23.50; Ga18 5.76 2.84 22.70; Ga20 8.26 5.43 22.24"}, {"state": "N in the second atomic layer (a threefold site next to one anion)", "formula": "Ga₄₈As₆₁NH₁₂", "forms_relaxed_by_dft": 1, "bonded_neighbours_Å": {"N7": "As1 1.83, Ga18 1.93, Ga15 1.96"}, "loewdin_charges_e": {"N7": -0.77, "mean of all atoms": 0.03}, "gap_eV": {"r²SCAN+rVV10": 1.25, "HSE06-D3(BJ)": 1.67}, "band_edges_from_the_vacuum_eV": {"r²SCAN+rVV10": {"highest_filled": -5.26, "lowest_empty": -4.02}, "HSE06-D3(BJ)": {"highest_filled": -5.46, "lowest_empty": -3.79}}, "dipole_e_Å": -0.39, "positions_Å": "As1 5.04 -0.12 24.81; N7 4.36 0.89 23.44; Ga15 2.88 0.01 22.52; Ga18 5.30 2.36 22.60"}, {"state": "N in the fourth atomic layer", "formula": "Ga₄₈As₆₁NH₁₂", "forms_relaxed_by_dft": 5, "bonded_neighbours_Å": {"N28": "Ga20 2.00, Ga22 2.00, Ga38 2.04, Ga36 2.04"}, "loewdin_charges_e": {"N28": -0.74, "mean of all atoms": 0.03}, "gap_eV": {"r²SCAN+rVV10": 1.24, "HSE06-D3(BJ)": 1.67}, "band_edges_from_the_vacuum_eV": {"r²SCAN+rVV10": {"highest_filled": -5.32, "lowest_empty": -4.09}, "HSE06-D3(BJ)": {"highest_filled": -5.53, "lowest_empty": -3.86}}, "dipole_e_Å": -0.43, "positions_Å": "Ga20 8.19 5.82 21.91; Ga22 5.82 8.19 21.91; N28 7.01 7.01 20.82; Ga36 5.75 5.75 19.80; Ga38 8.26 8.26 19.80"}, {"state": "N in the sixth atomic layer", "formula": "Ga₄₈As₆₁NH₁₂", "forms_relaxed_by_dft": 2, "bonded_neighbours_Å": {"N42": "Ga50 2.05, Ga36 2.05, Ga34 2.06, Ga52 2.07"}, "loewdin_charges_e": {"N42": -0.72, "mean of all atoms": 0.03}, "gap_eV": {"r²SCAN+rVV10": 1.24, "HSE06-D3(BJ)": 1.67}, "band_edges_from_the_vacuum_eV": {"r²SCAN+rVV10": {"highest_filled": -5.31, "lowest_empty": -4.07}, "HSE06-D3(BJ)": {"highest_filled": -5.52, "lowest_empty": -3.85}}, "dipole_e_Å": -0.42, "positions_Å": "Ga34 8.18 2.97 19.36; Ga36 5.75 5.31 19.37; N42 6.97 4.15 18.20; Ga50 5.80 2.98 17.00; Ga52 8.19 5.38 17.05"}, {"state": "N in the eighth atomic layer", "formula": "Ga₄₈As₆₁NH₁₂", "forms_relaxed_by_dft": 5, "bonded_neighbours_Å": {"N57": "Ga51 2.05, Ga68 2.05, Ga50 2.06, Ga65 2.06"}, "loewdin_charges_e": {"N57": -0.72, "mean of all atoms": 0.02}, "gap_eV": {"r²SCAN+rVV10": 1.25, "HSE06-D3(BJ)": 1.68}, "band_edges_from_the_vacuum_eV": {"r²SCAN+rVV10": {"highest_filled": -5.31, "lowest_empty": -4.06}, "HSE06-D3(BJ)": {"highest_filled": -5.51, "lowest_empty": -3.83}}, "dipole_e_Å": -0.41, "positions_Å": "Ga50 5.37 2.98 16.54; Ga51 2.98 5.36 16.55; N57 4.18 4.18 15.37; Ga65 2.99 2.97 14.20; Ga68 5.37 5.38 14.21"}]}, "run_times": ["r²SCAN+rVV10 relaxation in our DFT code, with the learned potential PET-MAD choosing the steps, 16 runs (122 atoms): 262 to 1,318 s each on 16 vCPUs (AMD EPYC, Intel Xeon).", "r²SCAN+rVV10 single point in our DFT code, with a search for lower electronic states, 16 runs (122 atoms): 277 to 1,238 s each on 16 vCPUs (AMD EPYC, Intel Xeon, Intel Xeon 6975P-C).", "rev-vdW-DF2 single point in our DFT code, with a search for lower electronic states, 6 runs (122 atoms): 301 to 853 s each on 16 vCPUs (AMD EPYC, Intel Xeon).", "RPBE single point in our DFT code, with a search for lower electronic states, 6 runs (122 atoms): 211 to 550 s each on 16 vCPUs (AMD EPYC, AMD EPYC 9755, Intel Xeon).", "HSE06-D3(BJ) single point in our DFT code, with a search for lower electronic states, 3 runs (122 atoms): 889 to 2,613 s each on 32 vCPUs (AMD EPYC, Intel Xeon).", "ωB97M-V single point in our DFT code, with a search for lower electronic states, 4 runs (122 atoms): 3,210 to 7,550 s each on 32 vCPUs (AMD EPYC, Intel Xeon).", "HSE06-D3(BJ) single point in our DFT code, with a search for lower electronic states, 3 runs (122 atoms): 42 to 43 s each on one H100.", "ωB97M-V single point in our DFT code, with a search for lower electronic states (122 atoms): 110 s on one H100."]}